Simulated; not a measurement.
{"what": "the Si 2p, O 1s and Ti 2p XPS lines at a defect", "defect": "Si in place of Zr", "place": "2.1 Å from the electrode's outer plane at interface 1", "stack": "orthorhombic Hf₀.₅Zr₀.₅O₂ between TiN(111) electrodes", "series": ["XPS lines: Impurities in place of the oxide's cation at interface 1, in a stack of orthorhombic Hf₀.₅Zr₀.₅O₂ between TiN(111) electrodes, by the element", "XPS lines: Si in place of the oxide's cation at the interface, for orthorhombic Hf₀.₅Zr₀.₅O₂ between electrodes, by the electrode"], "model": "The clean cell has 356 atoms and an area of 160 Å², with sides of 15.2 and 10.5 Å. It repeats the electrode and the oxide with no vacuum, so it's a shorted capacitor with two interfaces, whose outer planes of metal are 17.9 Å apart. The electrode is 7 atomic planes of rock-salt TiN(111), ending in Ti. It's strained by +1.6% and +1.3% in the plane, to fit the oxide, which has r²SCAN's lattice. The oxide has its exact formula, with no further oxygen for the electrode. Its interior is polarised across the layers, from interface 2 towards interface 1, and its planes of Hf and Zr alternate. From interface 1 to 2, its planes of 12 cations have 12, 24, 24, 24, 24, 24 and 12 O atoms before, between and after them. The learned potential PET-MAD annealed its faces from 2200 K, with springs that kept the electrode whole and the layers from mixing. r²SCAN took the lowest of 3 such stacks, tried 28 local disturbances on it (none of the last round lowered it by over 0.06 eV), and relaxed its atoms and period. It is one model, and a real interface has many structures.", "method": "XPS binding energies by ΔSCF in VASP 6.6.1, with plane waves to 420 eV and PAW potentials, in the meta-GGA r²SCAN, the meta-GGA LAK and the GGA PBEsol, each self-consistent. A binding energy is the total energy with one core electron taken from one atom, less the ground state's, with the atoms held. The valence electrons relax about the hole. The hole is spherical and has no spin, and the other core electrons are frozen, so there are no multiplets, spin–orbit splittings, satellites or widths. The structures were relaxed beforehand in our DFT code's r²SCAN. The runs have the one k-point (¼, ¼, 0), 0.2 eV of Gaussian smearing and no spin. The electron goes to the Fermi level, so the cell stays neutral. The hole's periodic images are removed by this study's own model of a Gaussian charge between grounded plates, with the oxide's calculated optical permittivity. The metal's electrons screen the hole, partly on its own atom, whose gain is counted in the bands within about 1 eV of the Fermi level. Holes are made only in the metal and within about 5.5 Å of it, since in so small a cell a further one and its images can pull the oxide's conduction band down to the Fermi level. The defect has the lowest form that a search found near its site, from starts that were built by rule or proposed by learned potentials. It's named as it was built, and its bonds show what it became. Only a few of the added and near atoms have a hole. Most near ones were picked for a bond to an added atom or for the largest change of their potential in our DFT code, so they aren't typical. The Fermi level sets its charge. Its own images are removed by that model too, with the static permittivity and a charge that is fitted to the far atoms' levels. The PAW files are Hf_sv_GW, N, O, Si_GW, Ti_sv and Zr_sv. Where mixing didn't settle, a run went on by direct minimisation, and any error from FEXCP is that first try's.", "known_errors": "Against measurements, this study's HSE06 values (r²SCAN's at metals) were off on average by 0.32 eV (28.4%) in 55 shifts of atoms at interfaces or defects (with the right sign in 50 of the 51 of 0.3 eV or more), 0.33 eV (12.1%) in 16 shifts between layers (with the right sign in 16 of the 16 of 0.3 eV or more) and 0.42 eV (42% of a typical shift of 1 eV) in 38 lines counted from another element's or from a metal's Fermi level. Our marks are 25% with nine right signs in ten for each of the first two groups, and 0.5 eV for the third. By those, the first misses. Without GeO₂'s values, whose miss led us to change Ge's PAW file, the first group was 0.29 eV (26.6%) off, and the first misses. 49 more measured values have no calculated one. A measured peak's assignment to a bonding is itself often inferred, and some were measured on another shell, as Ga's and Ge's 3d. Of the shifts in the first two groups, Si's 36 were 0.20 eV (10.8%) off; O's 12 were 0.50 eV (32.1%) off. As a test of the frozen core, HSE06's shifts between gas molecules were set against all-electron ΔSCF in PySCF: Si 2p was, on average over 5 shifts, 0.26 eV (12%) too large; O 1s was, on average over 15 shifts, 0.02 eV (1%) off; Ti 2p was, in one shift, 0.29 eV (7%) too large. The oxide's binding energies include this model's interface dipole, and are probably too high: against 18 measurements, such stacks' barriers for electrons in our DFT code's HSE06 were 0.8 eV off on average (25%) with oxidised interfaces and 1.3 eV (42%) with stoichiometric ones, mostly too low. In r²SCAN, in two stacks on Ru, a 4 × 4 mesh of k-points lowered the metal's line by 0.12 to 0.13 eV, which can be most of a metal atom's shift, and six of the oxide's by up to 0.06 eV (6% of a shift of 1 eV). In four stacks, twice the area moved eight of the oxide's lines by −0.07 to +0.12 eV. It raised most those whose hole draws part of an electron into the oxide, as happens where the barrier is low. ", "notes": ["With the defect, Si357 lies 1.9 Å from the site of Zr160, on which it was put; 5 bonds beyond the defect's own atoms have formed or broken, so the changes include a rearrangement of the stack.", "No value is given where the hole and its periodic images pull an empty level of the oxide down to the Fermi level, and so draw electrons from the metal, which sudden photoemission need not do. That is so in r²SCAN, LAK and PBEsol for O173 in the clean stack, O184 in the clean stack and O184 with the defect.", "With spin, our DFT code's r²SCAN gives some of the clean stack's atoms moments of up to 0.3 μB, which these runs lack."], "conventions": "A shift is positive where the binding energy is higher, and counts from a layer's mean line in the clean stack: O 1s from that of the orthorhombic Hf₀.₅Zr₀.₅O₂ and Ti 2p from that of the electrode. A mean line is that of the layer's regular inner atoms, with their mean initial state and the mean screening of up to three of them. In the oxide they are those 3 to 5.5 Å from the metal, which screens them more than it would a thick film, and so unevenly that this zero is uncertain by a few tenths of an eV. A shift's initial-state part is that of the core's Kohn–Sham level in the ground state, and its final-state part is the rest, which comes from how the hole is screened. Each binding energy is calculated as a difference from the same line in a gas, and put on an absolute scale by the measured Si 2p at 107.3 eV in SiH₄ (as given in Ozaki, arXiv:1607.05544, 2016), O 1s at 539.9 eV in H₂O (as given in Huang, J. Chem. Theory Comput., 20, 7990, 2024) and Ti 2p₃/₂ at 465.4 eV in TiCl₄ (as given in Kahk, Faraday Discuss., 236, 364, 2022). A shift uses no measured value. Bader charges are our DFT code's, in r²SCAN, without the hole. Atoms keep their numbers in the clean stack. A depth counts from the plane that divides two layers, which an interface's own atoms can lie on either side of. Added atoms follow the last. A change is an atom's binding energy with the defect, less its own in the clean stack. Places in Å count from the defect's centre, with z across the layers.", "mean_lines_of_the_clean_stack": [{"line": "Ti 2p", "layer": "electrode", "inner_atoms": 40, "of_which_a_hole_counts_in_the_mean": 1, "shift_eV": "the zero", "Ti 2p₃/₂ binding energy from the Fermi level, eV": {"r²SCAN": 455.11, "LAK": 454.98, "PBEsol": 455.56}, "standard_deviation_of_their_initial_state_shifts_in_PBEsol_eV": 0.06}, {"line": "O 1s", "layer": "orthorhombic Hf₀.₅Zr₀.₅O₂", "inner_atoms": 48, "of_which_a_hole_counts_in_the_mean": 2, "shift_eV": "the zero", "O 1s binding energy from the Fermi level, eV": {"r²SCAN": 531.57, "LAK": 531.51, "PBEsol": 531.63}, "standard_deviation_of_their_initial_state_shifts_in_PBEsol_eV": 0.22, "part of the line that is screening by the other layers, in the continuum model, eV": -0.34}], "the_same_atoms_in_the_clean_stack": [{"atom": "O184", "place": "4.0 Å into the orthorhombic Hf₀.₅Zr₀.₅O₂ from the electrode's outer plane at interface 1", "bonds_angstrom": {"Hf196": 2.094, "Hf193": 2.149, "Zr160": 2.189, "Zr157": 2.416}, "bader_charge": -1.38}, {"atom": "Ti131", "place": "in the electrode's outer plane at interface 1", "bonds_angstrom": {"N106": 2.049, "N111": 2.05, "O141": 2.056, "N110": 2.088, "O144": 2.157}, "bader_charge": 1.65, "Ti 2p shift, eV": {"r²SCAN": -0.26, "LAK": -0.24, "PBEsol": -0.28}, "parts_of_PBEsol's_shift_eV": {"initial_state": -0.22, "final_state": -0.06}, "Ti 2p₃/₂ binding energy from the Fermi level, eV": {"r²SCAN": 454.85, "LAK": 454.74, "PBEsol": 455.28}}], "with_the_defect": [{"place": "2.1 Å into the orthorhombic Hf₀.₅Zr₀.₅O₂ from the electrode's outer plane at interface 1", "new_bonds_angstrom": {"Ti131–Si357": 2.57, "Ti135–Si357": 2.59, "O141–Zr154": 2.02, "Zr159–Si357": 2.81, "O174–Si357": 1.76}, "broken_bonds_angstrom": {"Ti121–Zr162": 3.86, "Ti130–O141": 3.59, "Ti131–O141": 3.66, "O146–Zr158": 3.4}, "atoms_with_a_hole": [{"atom": "Si357", "which": "added", "place": "2.1 Å into the orthorhombic Hf₀.₅Zr₀.₅O₂ from the electrode's outer plane at interface 1", "bonds_angstrom": {"O174": 1.759, "Ti131": 2.567, "Ti135": 2.586, "Zr159": 2.807}, "bader_charge": -0.46, "Si 2p binding energy from the Fermi level, eV": {"r²SCAN": 99.6, "LAK": 99.69, "PBEsol": 99.83}, "its_gain_of_electrons_with_the_hole_in_r²SCAN": 0.08}, {"atom": "O184", "which": "4.2 Å from the defect's centre", "place": "4.2 Å into the orthorhombic Hf₀.₅Zr₀.₅O₂ from the electrode's outer plane at interface 1", "bonds_angstrom": {"Hf196": 2.028, "Hf193": 2.075, "Zr157": 2.203}, "bond_angles_degrees": [106, 110, 137], "bader_charge": -1.34}, {"atom": "Ti131", "which": "bonded to the added Si", "place": "in the electrode's outer plane at interface 1", "bonds_angstrom": {"N111": 2.045, "N106": 2.101, "N110": 2.135, "O144": 2.249, "Si357": 2.567}, "bader_charge": 1.37, "Ti 2p shift, eV": {"r²SCAN": -0.61, "LAK": -0.58, "PBEsol": -0.61}, "parts_of_PBEsol's_shift_eV": {"initial_state": -0.67, "final_state": 0.06}, "Ti 2p₃/₂ binding energy from the Fermi level, eV": {"r²SCAN": 454.51, "LAK": 454.4, "PBEsol": 454.95}, "change_eV": {"r²SCAN": -0.35, "LAK": -0.34, "PBEsol": -0.33}, "parts_of_PBEsol's_change_eV": {"initial_state": -0.45, "final_state": 0.12}}], "near_atoms_angstrom": {"Si357": [0.0, 0.0, 0.0], "O174": [-0.75, 0.49, 1.51], "Ti131": [-1.55, -0.1, -2.05], "Ti135": [1.52, -0.13, -2.09], "Zr155": [-2.48, -0.95, 0.57], "Zr159": [2.62, -0.81, 0.59], "O145": [1.71, -2.18, -0.77], "O167": [-1.05, -2.17, 1.77], "Hf194": [0.29, -0.91, 2.87], "O183": [1.93, 0.2, 2.34], "O148": [3.06, 0.65, -0.85], "Ti132": [0.05, 2.57, -2.03], "O144": [-3.11, 0.82, -0.71], "Zr158": [0.33, -3.26, 0.65], "N110": [-0.01, -1.01, -3.21], "Ti130": [0.11, -2.78, -2.17], "O182": [1.59, -2.39, 2.17], "O184": [1.84, 3.11, 2.12]}, "PBEsol's initial-state changes of the near atoms' lines, with no hole, eV": {"O174 1s": 0.27, "Ti131 2p": -0.45, "Ti135 2p": -0.15, "Zr155 3d": -0.27, "Zr159 3d": 0.19, "O145 1s": 0.02, "O167 1s": -0.04, "Hf194 4f": -0.48, "O183 1s": -0.45, "O148 1s": -0.32, "Ti132 2p": 0.41, "O144 1s": 0.08, "Zr158 3d": -0.67, "N110 1s": 0.02, "Ti130 2p": -0.47, "O182 1s": -0.1}}], "median minutes for one hole on 32 CPUs, with each functional starting from the last one's orbitals": {"PBEsol": 27.0, "r²SCAN": 21.1, "LAK": 29.7}, "run_times": ["single points of the ground state in VASP, in PBEsol, then r²SCAN, then LAK, 2 runs (356 atoms): 4,427 to 5,286 s each on 32 vCPUs (AMD EPYC).", "single points with a core hole in VASP, in PBEsol, then r²SCAN, then LAK, 9 runs (356 atoms): 3,737 to 11,481 s each on 32 vCPUs (AMD EPYC, Intel Xeon)."]}